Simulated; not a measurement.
{"formula": "Au4Be3", "space_group": "I4/mmm", "property": "Bader charges", "method": {"name": "r²SCAN, with Bader's analysis of the density", "program": "our DFT code", "known_error": "In our tests on over 100 crystals, our DFT code's and VASP's mean charges of an element differed by 0.01 e in the median, and by about 0.3 e at most, in perchlorates, where our DFT code's match a calculation with all the electrons."}, "notes": ["Sites are numbered by element in the order of the structure's list, and are given only where an element's atoms differ by 0.05 e or more.", "A Bader charge is not an oxidation state: in a salt it's usually smaller, and in an alloy it also counts how the atoms share the space.", "Our own script averages the atoms' charges, and gives any maximum of the density on a bond between two like atoms of a non-metal or metalloid to those atoms.", "Electrons between the atoms, as in an electride, count as an atom's unless the density has a maximum there.", "The values leave out spin–orbit coupling."], "structure": {"cell": {"a": 2.96, "c": 21.587}, "sites": [["Au", "4e", 0, 0, 0.1666], ["Au", "4e", 0, 0, 0.4345], ["Be", "2a", 0, 0, 0], ["Be", "4e", 0, 0, 0.2782]], "relaxed_in": "r²SCAN", "starting_structure": "a calculated one from the Alexandria database"}, "values": {"mean_charges_e": {"Au": -1.17, "Be": 1.56}, "charges_of_unlike_sites_e": {"Au1": -1.52, "Au2": -0.83}, "mean_basin_volumes_Å3": {"Au": 21.8, "Be": 2.4}}, "ground_state": {"method": "r²SCAN", "program": "our DFT code", "energy_above_hull_meV_per_atom": 6, "magnetic_order": "none"}, "run_times": {"this_property": ["Our DFT code, r²SCAN single point with Bader charges (7 atoms, 1,152 k-points): 18 s on 4 vCPUs (Intel Xeon)."]}}